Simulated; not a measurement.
{"formula": "V3Al2N", "space_group": "P4_132", "property": "relaxed structure and formation energy", "method": {"name": "r²SCAN", "program": "dft", "known_error": "On alloys and other crystals with few anions or none in our tests, it missed measured formation enthalpies by 0.05 eV per atom and volumes by 1.5% on average. Its competing phases and elements may have used any of our builds. Put on one zero, their energies agreed within 0.13 meV per atom in nine of ten, but about one magnetic run in fifty ended in another state."}, "notes": ["A learned potential took the relaxation's first steps, and DFT finished it. No distortion of lower symmetry was looked for, except any that an order of spins or orbitals brings, so the crystal may be unstable against one.", "In our tests the cohesive energies of 22 transition metals missed by 0.4 eV per atom on average, and a compound carries its elements' errors in proportion.", "The states at the Fermi level are averaged over about 0.1 eV.", "The formation energy is relative to bcc V, fcc Al and N₂ molecules.", "Our list of phases has no other structure of this formula, so none was compared."], "structure": {"cell": {"a": 6.588}, "sites": [["V", "12d", 0.125, 0.2068, 0.4568], ["Al", "8c", 0.07, 0.07, 0.07], ["N", "4a", 0.375, 0.375, 0.375]], "relaxed_in": "r²SCAN", "before_relaxation": {"source": "a calculated one from the Alexandria database", "space_group": "P4_132", "cell": {"a": 6.631}, "sites": [["V", "12d", 0.125, 0.207, 0.457], ["Al", "8c", 0.0697, 0.0697, 0.0697], ["N", "4a", 0.375, 0.375, 0.375]]}}, "values": {"formation_energy_eV_per_atom": -0.708, "energy_above_hull_meV_per_atom": 33, "cohesive_energy_eV_per_atom": 5.04, "band_gap_eV": 0.0, "states_at_fermi_level_per_eV_per_atom": 0.39, "unenhanced_sommerfeld_coefficient_mJ_per_K2_per_mol_of_atoms": 0.93, "density_g_per_cm3": 5.13, "volume_Å3_per_atom": 11.91, "magnetic_order": "none", "dimensions_of_bonding": 3, "is_polar": false, "nearest_neighbours_Å": {"V–N": 2.06, "Al–Al": 2.44}, "neighbours": {"V": "2 N at 2.06 Å (157° apart), 6 V (2 at 2.71 and 4 at 2.79 Å) and 6 Al (2 at 2.72, 2 at 2.73 and 2 at 2.81 Å)", "Al": "3 Al at 2.44 Å and 9 V (3 at 2.72, 3 at 2.73 and 3 at 2.81 Å)", "N": "6 V at 2.06 Å"}, "lowest_mixture_of_other_formulas": [{"formula": "VAl", "space_group": "P2_1/m", "share_of_atoms": 0.556, "formation_energy_eV_per_atom": -0.351, "structure_is_from": "OQMD"}, {"formula": "V2N", "space_group": "P-31m", "share_of_atoms": 0.333, "formation_energy_eV_per_atom": -1.094, "structure_is_from": "the Materials Project"}, {"formula": "AlN", "space_group": "P6_3mc", "share_of_atoms": 0.111, "formation_energy_eV_per_atom": -1.631, "structure_is_from": "the Materials Project"}], "energy_above_that_mixture_meV_per_atom": 33}, "notes_on_the_results": {"notes": ["The hull is built from a list of measured and predicted phases of these elements, in the same method. Most of those were relaxed by a learned potential and then loosely by DFT, which in a few left the potential's cell as it was. Where a further search of such a phase's structure and magnetic order ended lower and lowers the hull, that result counts.", "The relaxed crystal is itself among the listed phases, one built by analogy with a form of V₃Ga₂N.", "No lower state came from starting with parallel or opposed spins."]}, "run_times": {"relaxation_and_ground_state": ["The learned potential PET-OMat, first guess at the structure, which DFT may not use (24 atoms): 7 s on 4 vCPUs (Intel Xeon).", "r²SCAN single point, 5 runs (24 atoms): from 11 s (108 k-points, light settings) to 21 s (108 k-points, spin-polarised, light settings) on 4 vCPUs (AMD EPYC), summing to 84 s.", "r²SCAN single point, 7 runs: from 11 s (24 atoms, 108 k-points, spin-polarised, light settings) to 41 s (48 atoms, 64 k-points, spin-polarised, light settings) on 16 vCPUs (AMD EPYC), summing to 2.7 min.", "r²SCAN relaxation (24 atoms, 128 k-points, 6 steps): 14 s on 16 vCPUs (AMD EPYC).", "r²SCAN single point with band energies (24 atoms, 256 k-points, bands at 48 k-points): 15 s on 16 vCPUs (AMD EPYC).", "Together these used 58 vCPU-minutes."]}}